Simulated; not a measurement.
{"formula": "GdNbO4", "space_group": "C2/c", "property": "pair of antisites", "of": {"defect": "Gd and Nb on each other's sites", "charge": 0}, "method": {"name": "r²SCAN supercell, relaxed in a fixed cell", "program": "dft", "known_error": "It wasn't checked against measurement; in seven tests a larger cell changed it by up to 0.34 eV, and may change it by more where the two atoms aren't neighbours or leave their sites."}, "notes": ["Two nearby atoms of unlike elements, from among Gd and Nb, were exchanged in an antiferromagnetic supercell of 60 atoms that repeats every 10.0 Å, and all atoms were relaxed in the fixed cell.", "Only the neutral defect was calculated, though in a crystal with a gap a charged one may cost less.", "The remaining notes are on the crystal's structure and ground state.", "In a wide-gap oxide of Ti, V, Nb, Ta, Mo or W, the gap in r²SCAN is typically 0 to 15% below the measured edge of absorption, by our tests.", "r²SCAN can choose the wrong magnetic order, or give one to a crystal that really has none."], "values": {"energy_to_exchange_two_nearby_atoms_eV": 2.79}, "structure": {"cell": {"a": 7.151, "b": 11.119, "c": 5.127, "beta": 131.61}, "sites": [["Gd", "4e", 0, 0.1286, 0.25], ["Nb", "4e", 0, 0.6071, 0.25], ["O", "8f", 0.1571, 0.2909, 0.6612], ["O", "8f", 0.2444, 0.4674, 0.1969]], "relaxed_in": "r²SCAN", "starting_structure": "a calculated one from the Materials Project"}, "ground_state": {"method": "r²SCAN", "program": "dft", "energy_above_hull_meV_per_atom": 0, "magnetic_order": "antiferromagnetic"}, "notes_on_the_results": {"notes": ["The cheapest pair is Gd–Nb (3.58 Å), whose exchange takes 2.79 eV.", "The mean distance to the atoms that were nearest to each site goes from 2.40 to 2.22 Å with Nb on Gd's site (8 O, which end at 1.83 to 2.59 Å) and from 1.88 to 2.21 Å with Gd on Nb's site (4 O). The distances that shorten by 0.4 Å or more, to under 3.6 Å, are 1 Nb–O from 2.35 to 1.83 Å, 1 Nb–O from 3.08 to 2.55 Å, 2 O–O from 3.45 to 2.92 Å, 2 O–O from 3.78 to 3.05 Å, 1 O–O from 3.88 to 3.46 Å and 1 O–O from 4.35 to 3.55 Å.", "The exchanged atoms' moments: Gd +6.8 μB, against +6.9 on its own site. Each is counted in a sphere whose size follows the atom's shortest bond, so part of a change can come from that. The crystal's gap in r²SCAN is 4.14 eV, and the swap leaves 2.0 empty states in it, about 3.6 eV above the valence band. Further empty levels lie down to about 0.3 eV under the conduction band, and its filled levels lie up to about 0.2 eV above the valence band.", "A learned potential (PET-OMat) gave DFT its first guesses, and found no other low minimum by pushing the atoms around this pair, leaving aside any in which it goes back. Also relaxed: Gd–Nb (3.90 Å), 0.19 eV higher; Gd–Nb (3.75 Å), 0.47 eV higher; Gd–Nb (3.84 Å), 0.54 eV higher."]}, "run_times": {"this_property": ["The learned potential PET-OMat, relaxations of a supercell with an antisite pair (60 atoms, 4 defect positions): 53 s on 16 vCPUs (AMD EPYC).", "r²SCAN relaxation in a fixed cell, 5 runs (60 atoms, 2×2×2 k-mesh, spin-polarised): from 48 s (6 steps) to 61 s (7 steps) on 16 vCPUs (AMD EPYC), summing to 4.5 min.", "r²SCAN single point, 13 runs (60 atoms, spin-polarised): from 25 s (2×2×2 k-mesh) to 62 s (24 k-points) on 16 vCPUs (AMD EPYC), summing to 6.8 min.", "r²SCAN single point, 2 runs (12 atoms, spin-polarised): 12 s (40 k-points) and 25 s (120 k-points) on 4 vCPUs (AMD EPYC).", "Together these used 3.3 vCPU-hours.", "Its runs, timed or not, include those on the perfect crystal."]}}